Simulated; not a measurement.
{"formula": "NiCr2O4", "space_group": "Fd-3m", "property": "the elastic constants, and the bulk, shear and Young's moduli, in HSE06", "method": {"name": "small strains in HSE06, starting from the crystal as relaxed in HSE06", "program": "dft", "run_in": "HSE06", "as_run": ["The DFT code strained the relaxed crystal in HSE06. Its stresses aren't corrected for its coarse k-mesh, since we make no such correction for a magnetic insulator."], "in_general": "The crystal is relaxed in HSE06, with D3 dispersion if its ground state is in HSE06+D3 or has layers, chains or molecules, and strained slightly along each independent direction, in its magnetic order. Each cell's atoms are relaxed on a coarse k-mesh, and r²SCAN's change of stress on a fine one corrects for that, except in magnetic, correlated or nearly gapless insulators. The moduli are Hill's means at 0 K. The DFT code relaxes the crystal and each strained cell's atoms, and gives the stresses. Our own scripts combine them and fit the constants."}, "notes": ["The DFT code strained the relaxed crystal in HSE06. Its stresses aren't corrected for its coarse k-mesh, since we make no such correction for a magnetic insulator."], "structure": {"origin_choice": 2, "cell": {"a": 8.312}, "sites": [["Ni", "8a", 0.125, 0.125, 0.125], ["Cr", "16d", 0.5, 0.5, 0.5], ["O", "32e", 0.2615, 0.2615, 0.2615]], "relaxed_in": "HSE06", "starting_structure": "a measured one from the Crystallography Open Database"}, "values": {"bulk_modulus_in_HSE06_in_GPa": 198, "shear_modulus_in_HSE06_in_GPa": 68, "Young's_modulus_in_HSE06_in_GPa": 183}, "notes_on_the_results": {"notes": ["Elastic constants in GPa (atoms relaxed under strains of about 1%, averaged over magnetic domains): C₁₁ = 260, C₁₂ = 168, C₄₄ = 87.7.", "A polycrystal, by Hill's mean: bulk modulus 198 GPa, shear modulus 67.9 GPa, Young's modulus 183 GPa, Poisson's ratio 0.35."]}, "run_times": {"this_calculation": ["HSE06 relaxation in a fixed cell for the elastic constants, 9 runs (28 atoms, 24 k-points, spin-polarised): from 1.7 min (4 steps) to 4.1 min (5 steps) on 16 vCPUs, summing to 22 min."]}}